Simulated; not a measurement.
{"formula": "SrFe2(SO3)4", "space_group": "P2/m", "property": "Bader charges", "method": {"name": "r²SCAN+U (U = 2.5 eV on Fe), with Bader's analysis of the density", "program": "our DFT code", "known_error": "In our tests on over 100 crystals, our DFT code's and VASP's mean charges of an element differed by 0.01 e in the median, and by about 0.3 e at most, in perchlorates, where our DFT code's match a calculation with all the electrons."}, "notes": ["A Bader charge is not an oxidation state: in a salt it's usually smaller, and in an alloy it also counts how the atoms share the space.", "Our own script averages the atoms' charges, and gives any maximum of the density on a bond between two like atoms of a non-metal or metalloid to those atoms.", "The remaining notes are on the crystal's structure and ground state.", "In our tests on oxides, the gap in r²SCAN with a U missed measured ones by 0.5 eV on average, and was about as often too wide as too narrow.", "r²SCAN+U can choose the wrong magnetic order, or give one to a crystal that really has none."], "structure": {"cell": {"a": 7.029, "b": 5.217, "c": 7.137, "beta": 91.8}, "sites": [["Sr", "1a", 0, 0, 0], ["Fe", "1c", 0, 0, 0.5], ["Fe", "1e", 0.5, 0.5, 0], ["S", "2m", 0.3942, 0, 0.7779], ["S", "2n", 0.2012, 0.5, 0.3702], ["O", "2m", 0.2664, 0, 0.6024], ["O", "2n", 0.3671, 0.5, 0.2411], ["O", "4o", 0.077, 0.2665, 0.3049], ["O", "4o", 0.3193, 0.2274, 0.8967]], "relaxed_in": "r²SCAN+U (U = 2.5 eV on Fe)", "starting_structure": "a calculated one from the Open Quantum Materials Database"}, "values": {"mean_charges_e": {"Sr": 1.72, "Fe": 2.01, "S": 2.64, "O": -1.36}, "mean_basin_volumes_Å3": {"Sr": 17.7, "Fe": 7.6, "S": 12.2, "O": 14.8}}, "ground_state": {"method": "r²SCAN+U", "program": "our DFT code", "energy_above_hull_meV_per_atom": 158, "magnetic_order": "antiferromagnetic"}, "run_times": {"this_property": ["Our DFT code, r²SCAN+U single point with Bader charges (38 atoms, 84 k-points, spin-polarised): 88 s on 16 vCPUs (AMD EPYC)."]}}